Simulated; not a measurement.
{"formula": "La2Cu2O2TeS", "space_group": "P4mm", "property": "point defect", "of": {"defect": "N on S's site"}, "method": {"name": "r²SCAN supercell at one k-point, searched from several starting structures in PBEsol, corrected for its size, and set against HSE06's band edges", "program": "VASP 6.6.1, with our DFT code for the band edges and the permittivity, and pydefect 0.10.1 for the correction", "known_error": "Twenty-four acceptors' levels were 0.26 eV from measured ones on average, and mostly too deep, and localised holes were up to 0.8 eV too deep; formation energies were 0.5 eV off for Schottky and Frenkel pairs, nearly all in halides, and a like calculation of neutral oxygen vacancies was 0.8 eV off."}, "notes": ["Charges from +1 to −1 were calculated, in a supercell of 64 atoms whose images lie 11.5 Å apart. There, at one mean-value k-point, away from Γ, VASP relaxed eight defect structures with PBEsol, and then, with r²SCAN, the best at each charge that the defect held. A relaxation stops, often at its first step in the second functional, once it is predicted to gain under 4 meV more in the first or 8 meV in the second, and that gain is counted. One that runs out of steps may have up to 50 meV left. The size correction (after Kumagai and Oba) uses a static permittivity of 17 to 23 by axis.", "N₂ and O₂ are taken as no richer than at 1000 K and 1 bar, and all else is at 0 K.", "Only the nearest neighbours are listed, so longer bonds may be left out.", "The remaining notes are on the crystal's structure and ground state.", "r²SCAN puts Cu's and Ag's filled d levels too high, so such a compound's gap is typically 0.6 to 1.1 eV too narrow, and can close.", "With spin–orbit coupling a gap in r²SCAN is usually too narrow, so it needn't be nearer the real one than the gap without."], "caution": "Some of these results are doubtful; see the notes after them.", "structure": {"cell": {"a": 4.075, "c": 9.011}, "sites": [["La", "1a", 0, 0, 0], ["La", "1b", 0.5, 0.5, 0.2725], ["Cu", "2c", 0.5, 0, 0.6798], ["O", "2c", 0.5, 0, 0.1371], ["Te", "1a", 0, 0, 0.488], ["S", "1b", 0.5, 0.5, 0.8194]], "relaxed_in": "r²SCAN", "starting_structure": "a calculated one from the Open Quantum Materials Database"}, "values": {"host_band_gap_eV": 2.3, "stable_charges": [0, -1], "further_charges_may_be_stable": true, "transition_levels": [{"charges": "0/-1", "above_valence_band_eV": 0.41, "below_conduction_band_eV": 1.89, "kind": "hole localised at the defect"}], "formation_energy_with_fermi_level_at_valence_band_top_eV": {"0": 3.81, "-1": 4.23}, "formation_energy_with_fermi_level_in_mid_gap_eV": 3.08, "growth_for_these_energies": {"favours_the_defect": "most", "chemical_potentials_from_elements_at_0_K_eV": {"N": -1.03, "S": -1.01}, "in_equilibrium_with": ["the phases into which the crystal would decompose, in its place", "elemental Cu", "N₂ gas at 1000 K and 1 bar", "solid Cu₇Te₄ from OQMD", "solid La₂O₂S from the Materials Project", "solid La₂O₂Te from the Materials Project"]}, "unpaired_electrons": {"0": 1, "-1": 0}}, "ground_state": {"method": "r²SCAN", "program": "our DFT code", "energy_above_hull_meV_per_atom": 25, "magnetic_order": "none"}, "notes_on_the_results": {"notes": ["Aligned by the mean electrostatic potential, HSE06's valence-band top lies 0.49 eV below r²SCAN's, and its conduction-band bottom 0.20 eV above r²SCAN's, whose gap is 1.62 eV with the supercell's settings. These values leave out spin–orbit coupling, which narrows the ground state's gap by 0.13 eV. Unless it is said below, a deep level stays put while those edges move, so its depth changes by that edge's shift.", "At the level (0/−1) the hole is localised on and around one N (one with 4 Cu and 4 La neighbours). Its energy is taken from the orbital that it empties, in the distorted cell with that orbital filled, since r²SCAN would spread it out, and moves with the valence-band top from r²SCAN to HSE06. In our tests holes that spread this far over their neighbours came out 0.2 to 0.3 eV too deep in a cell of the usual size. It isn't known whether the defect can turn positive, since no starting structure put a second hole into the first one's distortion.", "At a charge of −1, it has 4 Cu at 2.03 to 2.06 Å and 4 La at 3.24 Å, where S had 4 Cu at 2.39 Å and 4 La at 3.31 Å. At a charge of 0 the defect has the localised hole. 28% of its orbital is on one N, with 51% in all on four Cu nearby. The N's 4 bonds to Cu, of 2.03 to 2.06 Å, shorten by 0.09 Å, and its 4 bonds to La, of 3.24 Å, lengthen by between 0.25 and 0.28 Å. The N moves 0.37 Å relative to those neighbours.", "These energies put the crystal 25 meV per atom above its competing phases of other formulas, which is within the functional's error, so it is taken as level with them, which narrows the chemical potentials' range or fixes them.", "The following capture's numbers are only for information, and aren't settled, since the carrier is loosely trapped, and in GaN such a one's emission came out 0.8 eV too low. At a charge of 0 the defect can capture an electron from the conduction-band bottom, which frees 1.89 eV. The atoms then move, by 3.1 amu^½ Å in mass-weighted distance, and give 0.51 eV to phonons, so the emission peaks at 1.38 eV. Of that relaxation, 0.15 eV is the correction for the cell's size, mostly for the ions' polarisation beyond it. The motion and its forces are only those within the cell. By the forces that set off that motion, the phonons' mean energy is 27 meV, and so the Huang–Rhys factor is 19. That makes the band 0.27 eV wide at half its height in the cold, and 0.40 eV at 300 K. The two states' parabolas cross 0.93 eV up, which is the classical barrier to capture without light. Any error in HSE06's gap passes into these energies.", "Much of the conduction-band bottom lies on La, whose 4f levels r²SCAN misplaces, so the defect's levels are less sure than usual."]}, "run_times": {"this_property": ["Our DFT code, r²SCAN single point (8 atoms, 64 k-points): 10 s on 4 vCPUs (AMD EPYC).", "Our DFT code, HSE06 single point with band energies (8 atoms, 64 k-points, bands at 1 k-point): 45 s on 16 vCPUs (AMD EPYC).", "Our DFT code, r²SCAN single point with band energies (8 atoms, 128 k-points, bands at 4 k-points): 12 s on 4 vCPUs (AMD EPYC).", "Our DFT code, r²SCAN DFPT Γ-point phonons, permittivity and Born charges with their ground state (8 atoms, 100 k-points, 324-point k-mesh for the density and further k-points of its own for the field's response): 37 s on 16 vCPUs (AMD EPYC).", "pydefect, finite-size charge corrections, 11 runs: 2 to 3 s each on 4 vCPUs, summing to 26 s.", "Its runs, timed or not, include those on the perfect crystal, and any on an element, but not those behind its hull of competing phases."]}}